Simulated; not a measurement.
{"formula": "Cs4TlCa3Br12", "space_group": "Im-3m", "property": "electric field gradients and quadrupole couplings", "method": {"name": "r²SCAN+rVV10", "program": "dft", "known_error": "In our tests on 74 crystals, none a known magnet or with a U, 83 quadrupole couplings lay typically 10% from the measured ones, but small ones can be far off, and in four salts with nearly degenerate d orbitals Fe's Mössbauer splittings were mostly 1.6 to 3 times too large."}, "notes": ["The gradients are for atoms at rest. Vzz is the tensor's principal value of largest size. A coupling is the size of eQVzz/h, for the isotope's tabulated quadrupole moment Q (Stone, IAEA, INDC(NDS)-0833, 2021). A site's number counts its element's sites in the structure's order.", "Spin–orbit coupling is left out, which can move the gradients at and beside Tl. In our tests it moved some heavy elements' by next to nothing, and Bi's in Bi₂Se₃ by over half.", "We haven't compared a gradient at Tl with measurement, so the known error doesn't cover it.", "The remaining notes are on the crystal's structure and ground state.", "r²SCAN+rVV10 can choose the wrong magnetic order, or give one to a crystal that really has none."], "caution": "The crystal's structure or ground state is in some doubt; see the notes after the results.", "values": {"sites": {"Cs": {"Vzz_1e21_V_per_m2": 0.25, "asymmetry": 0.04, "isotope": "133Cs", "quadrupole_coupling_size_MHz": 0.021, "highest_NQR_line_MHz": 0.004}, "Tl": {"Vzz_1e21_V_per_m2": -0.094, "asymmetry": 0.01}, "Ca": {"Vzz_1e21_V_per_m2": -0.194, "asymmetry": 0.0, "isotope": "43Ca", "quadrupole_coupling_size_MHz": 0.191, "highest_NQR_line_MHz": 0.041}, "Br1": {"Vzz_1e21_V_per_m2": 7.82, "asymmetry": 0.01, "Vzz_axis": "along ⟨100⟩ (towards a neighbouring Ca)", "isotope": "79Br", "quadrupole_coupling_size_MHz": 58.4, "highest_NQR_line_MHz": 29.2}, "Br2": {"Vzz_1e21_V_per_m2": 18.3, "asymmetry": 0.0, "Vzz_axis": "along ⟨100⟩ (along its bonds to Ca and Tl)", "isotope": "79Br", "quadrupole_coupling_size_MHz": 137, "highest_NQR_line_MHz": 68.3}}}, "structure": {"cell": {"a": 11.383}, "sites": [["Cs", "8c", 0.25, 0.25, 0.25], ["Tl", "2a", 0, 0, 0], ["Ca", "6b", 0, 0.5, 0.5], ["Br", "12d", 0.25, 0, 0.5], ["Br", "12e", 0.2533, 0, 0]], "relaxed_in": "r²SCAN+rVV10", "starting_structure": "a calculated one from the Alexandria database"}, "ground_state": {"method": "r²SCAN+rVV10", "program": "dft", "energy_above_hull_meV_per_atom": 40, "magnetic_order": "antiferromagnetic", "kind_of_order_is_decided_in_this_method": false}, "notes_on_the_results": {"notes": ["By Löwdin's projections, Br1's p orbital along the axis of Vzz holds 1.79 electrons, and the two across it 1.85 each on average; Br2's p orbital along the axis of Vzz holds 1.68 electrons, and the two across it 1.87 each on average. These counts move charge from anions to cations, so they compare only between sites with like neighbours, and to about 0.03 electron. In our tests an imbalance of under 0.2 electron followed the gradient poorly.", "The gradients are those of the magnetic state, whose order, uneven filling of the orbitals or slight distortion can give a site a gradient or an asymmetry that the structure's symmetry forbids. Where it makes a site's atoms differ, the largest is given. Vzz runs from −0.19 to −0.09 at Ca. An NQR line leaves out the hyperfine field of that order, which would split it.", "The remaining notes are on the crystal's structure and ground state.", "The ground state's band edges weren't searched for again with spin–orbit coupling, so its gap with that may be too wide.", "In r²SCAN+rVV10, a gap as narrow as this crystal's is often half the real one, or less.", "By the formula's charges, its Tl has a partly filled s shell, so in the real crystal those ions may split into two valences, and have no moments. In our tests the lowest forms of BaBiO₃, SrBiO₃ and BiO₂ had two Bi sites and no moments."]}, "run_times": {"this_property": ["r²SCAN+rVV10 single point with electric field gradients (40 atoms, 108 k-points, spin-polarised): 5.8 min on 16 vCPUs (Intel Xeon).", "r²SCAN+rVV10 single point (40 atoms, 108 k-points, spin-polarised): 3.2 min on 16 vCPUs (AMD EPYC).", "Together these used 2.4 vCPU-hours."]}}